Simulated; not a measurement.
{"material": "Rh(001) on ZrO₂(001) (baddeleyite structure)", "family": "metal films on oxides and halides", "design": {"metal": "Rh(001)", "substrate": "ZrO2(001)"}, "interface": "Rh(001) on ZrO₂(001) (baddeleyite structure)", "metal_structure": "fcc", "model": "A clean film on a clean face, at 0 K. It is strained to a common cell with at least six of its atoms to a layer, and never to a smaller one or a multiple of that, even where the two lattices match, so it usually meets the face at many different sites. The work of adhesion is the work to part them, or twice the metal's surface energy if that is less. The contact angle follows from it by the Young–Dupré equation.", "method": "r²SCAN+rVV10 with PAW at 450 eV, in the DFT code. The learned potential PET-MAD searched for the face's reconstruction and the film's placing, and DFT relaxed the lowest that it found, with the ceramic's lower half held and the film's outer layers rigid. There is no dipole correction. Each material's crystal and surface energy, and an insulator's band edges, were calculated once beforehand, and aren't among this design's timed runs.", "check_against_measurements": {"summary": "The work of adhesion was compared with published wetting, mostly read at second hand (Harding 1970, Ogino 1973, Li 1992, Gladkikh 2015, and others). Nearly all is of liquid drops, whose works were divided by 0.78, the median ratio of the liquids' measured tensions to the calculated surface energies. On 46 pairs, changes were 0.73 J/m² off, against 0.84 for predicting none, but changes of substrate alone were no better than predicting none, and Fe, Co and Ni on silica came out about 1 J/m² too low. So the least change is supported only for a change of metal. A single contact angle, fitted to all pairs, does better, at 0.60. Pairs that reacted in the laboratory were left out, though some are allowed here, such as Ti on MgO. The angle was not scored, and the height and the barrier are unchecked. Three pairs that were found later, on Y₂O₃ and BaTiO₃, were missed by 0.4 to 0.6 J/m², and leave those figures nearly as they are. Only 16 of the listed crystals were compared, so the rest are unchecked, as are films of Sb, Bi and compounds.", "properties": {"work of adhesion": {"bar": "missed, with an error in a change of 0.73 J/m² where at most 0.45 was allowed, and 73% of signs right where 80% were needed", "least_change_taken_as_resolved": "0.8 J/m²"}}, "failed": {"a work of adhesion's change between two substrates": "an error in a change of 0.68 J/m², against a bar of 0.45 and 0.60 for predicting no change"}}, "work_of_adhesion_J_per_m2": 1.78, "work_to_part_J_per_m2": 1.78, "work_to_part_before_sides_relax_J_per_m2": 2.2, "work_to_part_by_PET_MAD_J_per_m2": 1.19, "given_back_as_sides_relax_J_per_m2": {"film": 0.18, "ceramic": 0.24}, "contact_angle_degrees": 115, "metal_surface_energy_J_per_m2": 3.08, "ceramic_surface_energy_mean_of_both_faces_J_per_m2": 1.85, "first_layer_above_highest_ceramic_atom_angstrom": 1.55, "first_layer_to_nearest_ceramic_atom": {"Rh–O": {"least_angstrom": 1.95, "mean_angstrom": 2.36, "film_atoms": 15, "film_atoms_near_the_least": 10, "near_means_within_angstrom": 0.35}, "Rh–Zr": {"least_angstrom": 2.7, "mean_angstrom": 3.08, "film_atoms": 15, "film_atoms_near_the_least": 7, "near_means_within_angstrom": 0.35}}, "in_the_top_angstrom_of_a_cell_of_the_bare_face": "2 O and 1 Zr", "area_angstrom2": 107.4, "film_principal_strains": [0.0554, -0.0547], "angle_as_laid_between_film_shortest_in_plane_bond_and_face_shortest_repeat_degrees": 14.3, "k_mesh": [3, 3, 1], "electron_barrier_with_HSE06_edges_eV": 1.76, "ceramic_HSE06_gap_on_its_mesh_eV": 5.23, "barrier_range_over_the_middle_atoms_eV": 0.51, "barrier_definition": "The bulk's HSE06 conduction edge, lined up on the electrostatic potential at the slab's middle atoms, less the slab's r²SCAN+rVV10 Fermi level. The range is the span of those atoms' line-ups. That span is between single sites of a thin, relaxed slab, and isn't the mean's error. In 173 test designs the innermost atoms alone moved the mean by at most about 0.25 eV.", "bulk_HSE06_and_r2SCAN_edges_seconds_on_16_CPUs": 103, "crystals": ["ZrO₂ is indexed in P21/c, with a = 5.131 Å, b = 5.232 Å, c = 5.290 Å, β = 99.2°, as DFT relaxed it."], "structure_relaxed_by_PET_MAD": {"cell_angstrom": [[0.0, 10.465, 0.0], [-10.261, -5.232, 0.0], [0.0, 0.0, 28.469]], "elements": ["O", "O", "O", "O", "O", "O", "O", "O", "Zr", "Zr", "Zr", "Zr", "Zr", "Zr", "Zr", "Zr", "O", "O", "O", "O", "O", "O", "O", "O", "O", "O", "O", "O", "O", "O", "O", "O", "Zr", "Zr", "Zr", "Zr", "Zr", "Zr", "Zr", "Zr", "O", "O", "O", "O", "O", "O", "O", "O", "O", "O", "O", "O", "O", "O", "O", "O", "Zr", "Zr", "Zr", "Zr", "Zr", "Zr", "Zr", "Zr", "O", "O", "O", "O", "O", "O", "O", "O", "O", "O", "O", "O", "O", "O", "O", "O", "Zr", "Zr", "Zr", "Zr", "Zr", "Zr", "Zr", "Zr", "O", "O", "O", "O", "O", "O", "O", "O", "Rh", "Rh", "Rh", "Rh", "Rh", "Rh", "Rh", "Rh", "Rh", "Rh", "Rh", "Rh", "Rh", "Rh", "Rh", "Rh", "Rh", "Rh", "Rh", "Rh", "Rh", "Rh", "Rh", "Rh", "Rh", "Rh", "Rh", "Rh", "Rh", "Rh", "Rh", "Rh", "Rh", "Rh", "Rh", "Rh", "Rh", "Rh", "Rh", "Rh", "Rh", "Rh", "Rh", "Rh", "Rh", "Rh", "Rh", "Rh", "Rh", "Rh", "Rh", "Rh", "Rh", "Rh", "Rh", "Rh", "Rh", "Rh", "Rh", "Rh"], "positions_angstrom": [[-3.629, 1.522, 5.5], [-3.629, 6.755, 5.5], [-8.759, -3.71, 5.5], [-8.759, 1.522, 5.5], [-1.3, 4.196, 5.853], [-1.3, 9.428, 5.853], [-6.431, -1.037, 5.853], [-6.431, 4.196, 5.853], [-4.851, 0.241, 6.418], [-4.851, 5.473, 6.418], [-9.981, -4.991, 6.418], [-9.981, 0.241, 6.418], [-2.474, 2.786, 6.655], [-2.474, 8.018, 6.655], [-7.605, -2.447, 6.655], [-7.605, 2.786, 6.655], [-0.965, 1.551, 7.164], [-0.965, 6.784, 7.164], [-6.096, 6.784, 7.164], [-6.096, 1.551, 7.164], [-4.058, 3.913, 7.59], [-4.058, -1.32, 7.59], [-9.188, -1.32, 7.59], [-9.188, 3.913, 7.59], [-3.7, 1.223, 8.071], [-3.7, 6.456, 8.071], [-8.831, -4.009, 8.071], [-8.831, 1.223, 8.071], [-1.718, 3.55, 8.598], [-1.718, 8.782, 8.598], [-6.849, -1.682, 8.598], [-6.849, 3.55, 8.598], [-0.045, 2.394, 9.004], [-0.045, 7.626, 9.004], [-5.176, 7.626, 9.004], [-5.176, 2.394, 9.004], [-2.917, 4.996, 9.369], [-2.917, -0.236, 9.369], [-8.047, -0.236, 9.369], [-8.047, 4.996, 9.369], [-1.259, 0.945, 9.763], [-1.259, 6.177, 9.763], [-6.39, 6.177, 9.763], [-6.39, 0.945, 9.763], [-4.507, 3.881, 10.402], [-4.507, -1.351, 10.402], [-9.638, -1.351, 10.402], [-9.638, 3.881, 10.402], [-4.042, 1.34, 10.716], [-4.042, 6.564, 10.736], [-9.177, -3.902, 10.726], [-9.19, 1.327, 10.758], [-2.142, 4.29, 11.257], [-2.134, -0.959, 11.254], [-7.268, -0.955, 11.277], [-7.277, 4.284, 11.279], [-0.486, 0.229, 11.654], [-0.496, 5.448, 11.671], [-5.612, 5.457, 11.662], [-5.607, 0.231, 11.65], [-3.373, 2.859, 12.034], [-3.355, 8.079, 12.034], [-8.498, -2.381, 12.032], [-8.502, 2.853, 12.048], [-1.674, 1.703, 12.423], [-1.66, 6.902, 12.503], [-6.823, 6.881, 12.47], [-6.833, 1.663, 12.435], [-4.894, 3.986, 13.015], [-4.861, -1.249, 12.973], [-9.988, -1.237, 12.997], [-10.009, 3.996, 13.023], [-4.446, 1.331, 13.396], [-4.446, 6.537, 13.465], [-9.579, -3.91, 13.438], [-9.551, 1.338, 13.582], [-2.469, 3.74, 13.878], [-2.429, 8.958, 13.853], [-7.654, -1.661, 13.939], [-7.642, 3.601, 13.918], [-0.91, 2.484, 14.296], [-0.906, 7.722, 14.371], [-6.074, -2.852, 14.36], [-6.034, 2.456, 14.297], [-3.695, 5.048, 14.722], [-3.698, -0.205, 14.616], [-8.729, -0.179, 14.736], [-8.791, 5.076, 14.667], [-2.17, 1.08, 15.043], [-2.106, 6.346, 15.232], [-6.998, 5.992, 15.14], [-6.855, 0.779, 15.082], [-10.297, -1.326, 15.556], [-10.014, 3.705, 15.642], [-4.847, -1.652, 15.436], [-4.928, 3.594, 15.601], [-3.84, 14.222, 17.352], [-2.202, 12.119, 17.021], [-2.501, 9.535, 17.387], [-1.86, 17.415, 17.219], [-6.628, 13.709, 17.312], [-6.302, 11.154, 17.1], [-5.038, 8.837, 17.393], [-4.567, 16.74, 17.354], [-9.341, 12.933, 17.235], [-8.784, 10.458, 17.439], [-7.532, 8.265, 17.193], [-7.489, 5.69, 17.172], [-1.182, 14.839, 17.33], [-9.87, 7.517, 16.869], [-10.179, 5.024, 17.293], [-2.826, 15.861, 19.148], [-2.255, 13.414, 19.22], [-1.456, 11.04, 19.237], [-0.812, 8.561, 19.168], [-5.575, 15.224, 19.193], [-5.015, 12.704, 19.154], [-4.169, 10.369, 19.209], [-3.478, 7.871, 19.194], [-8.281, 14.567, 19.142], [-7.72, 12.107, 19.145], [-6.888, 9.677, 19.221], [-6.259, 7.212, 19.198], [-10.446, 11.368, 19.184], [-9.706, 8.92, 19.266], [-9.036, 6.507, 19.151], [-3.884, 14.342, 21.075], [-3.2, 11.9, 21.075], [-2.516, 9.459, 21.075], [-1.832, 17.482, 21.075], [-6.621, 13.645, 21.075], [-5.937, 11.203, 21.075], [-5.253, 8.761, 21.075], [-4.569, 16.784, 21.075], [-9.357, 12.947, 21.075], [-8.673, 10.505, 21.075], [-7.989, 8.063, 21.075], [-7.305, 5.622, 21.075], [-1.148, 15.04, 21.075], [-10.725, 7.366, 21.075], [-10.041, 4.924, 21.075], [-2.858, 15.912, 22.969], [-2.174, 13.47, 22.969], [-1.49, 11.028, 22.969], [-0.806, 8.587, 22.969], [-5.595, 15.214, 22.969], [-4.911, 12.772, 22.969], [-4.227, 10.331, 22.969], [-3.542, 7.889, 22.969], [-8.331, 14.517, 22.969], [-7.647, 12.075, 22.969], [-6.963, 9.633, 22.969], [-6.279, 7.191, 22.969], [-10.383, 11.377, 22.969], [-9.699, 8.935, 22.969], [-9.015, 6.494, 22.969]]}, "structure_relaxed_by_DFT": {"cell_angstrom": [[0.0, 10.465, 0.0], [-10.261, -5.232, 0.0], [0.0, 0.0, 28.469]], "elements": ["O", "O", "O", "O", "O", "O", "O", "O", "Zr", "Zr", "Zr", "Zr", "Zr", "Zr", "Zr", "Zr", "O", "O", "O", "O", "O", "O", "O", "O", "O", "O", "O", "O", "O", "O", "O", "O", "Zr", "Zr", "Zr", "Zr", "Zr", "Zr", "Zr", "Zr", "O", "O", "O", "O", "O", "O", "O", "O", "O", "O", "O", "O", "O", "O", "O", "O", "Zr", "Zr", "Zr", "Zr", "Zr", "Zr", "Zr", "Zr", "O", "O", "O", "O", "O", "O", "O", "O", "O", "O", "O", "O", "O", "O", "O", "O", "Zr", "Zr", "Zr", "Zr", "Zr", "Zr", "Zr", "Zr", "O", "O", "O", "O", "O", "O", "O", "O", "Rh", "Rh", "Rh", "Rh", "Rh", "Rh", "Rh", "Rh", "Rh", "Rh", "Rh", "Rh", "Rh", "Rh", "Rh", "Rh", "Rh", "Rh", "Rh", "Rh", "Rh", "Rh", "Rh", "Rh", "Rh", "Rh", "Rh", "Rh", "Rh", "Rh", "Rh", "Rh", "Rh", "Rh", "Rh", "Rh", "Rh", "Rh", "Rh", "Rh", "Rh", "Rh", "Rh", "Rh", "Rh", "Rh", "Rh", "Rh", "Rh", "Rh", "Rh", "Rh", "Rh", "Rh", "Rh", "Rh", "Rh", "Rh", "Rh", "Rh"], "positions_angstrom": [[-3.629, 1.522, 5.5], [-3.629, 6.755, 5.5], [-8.759, -3.71, 5.5], [-8.759, 1.522, 5.5], [-1.3, 4.196, 5.853], [-1.3, 9.428, 5.853], [-6.431, -1.037, 5.853], [-6.431, 4.196, 5.853], [-4.851, 0.241, 6.418], [-4.851, 5.473, 6.418], [-9.981, -4.991, 6.418], [-9.981, 0.241, 6.418], [-2.474, 2.786, 6.655], [-2.474, 8.018, 6.655], [-7.605, -2.447, 6.655], [-7.605, 2.786, 6.655], [-0.965, 1.551, 7.164], [-0.965, 6.784, 7.164], [-6.096, 6.784, 7.164], [-6.096, 1.551, 7.164], [-4.058, 3.913, 7.59], [-4.058, -1.32, 7.59], [-9.188, -1.32, 7.59], [-9.188, 3.913, 7.59], [-3.7, 1.223, 8.071], [-3.7, 6.456, 8.071], [-8.831, -4.009, 8.071], [-8.831, 1.223, 8.071], [-1.718, 3.55, 8.598], [-1.718, 8.782, 8.598], [-6.849, -1.682, 8.598], [-6.849, 3.55, 8.598], [-0.045, 2.394, 9.004], [-0.045, 7.626, 9.004], [-5.176, 7.626, 9.004], [-5.176, 2.394, 9.004], [-2.917, 4.996, 9.369], [-2.917, -0.236, 9.369], [-8.047, -0.236, 9.369], [-8.047, 4.996, 9.369], [-1.259, 0.945, 9.763], [-1.259, 6.177, 9.763], [-6.39, 6.177, 9.763], [-6.39, 0.945, 9.763], [-4.507, 3.881, 10.402], [-4.507, -1.351, 10.402], [-9.638, -1.351, 10.402], [-9.638, 3.881, 10.402], [-4.05, 1.344, 10.697], [-4.048, 6.569, 10.707], [-9.182, -3.901, 10.692], [-9.195, 1.33, 10.727], [-2.146, 4.294, 11.246], [-2.136, -0.958, 11.238], [-7.269, -0.948, 11.259], [-7.279, 4.288, 11.265], [-0.492, 0.233, 11.659], [-0.502, 5.462, 11.68], [-5.616, 5.465, 11.668], [-5.613, 0.239, 11.659], [-3.384, 2.865, 12.045], [-3.363, 8.081, 12.041], [-8.502, -2.383, 12.021], [-8.51, 2.851, 12.05], [-1.694, 1.707, 12.384], [-1.682, 6.905, 12.47], [-6.831, 6.892, 12.426], [-6.841, 1.671, 12.407], [-4.918, 3.998, 13.016], [-4.87, -1.229, 12.958], [-10.0, -1.23, 12.974], [-10.022, 4.008, 13.002], [-4.45, 1.35, 13.388], [-4.452, 6.559, 13.421], [-9.59, -3.901, 13.381], [-9.572, 1.341, 13.523], [-2.506, 3.729, 13.871], [-2.436, 8.956, 13.84], [-7.676, -1.677, 13.907], [-7.664, 3.583, 13.897], [-0.915, 2.505, 14.264], [-0.919, 7.718, 14.371], [-6.083, -2.835, 14.343], [-6.056, 2.455, 14.305], [-3.742, 5.053, 14.705], [-3.692, -0.193, 14.606], [-8.736, -0.177, 14.693], [-8.788, 5.089, 14.622], [-2.142, 1.073, 14.988], [-2.109, 6.297, 15.165], [-6.986, 5.968, 15.05], [-6.87, 0.742, 15.005], [-10.322, -1.307, 15.514], [-9.962, 3.683, 15.597], [-4.848, -1.644, 15.39], [-5.01, 3.633, 15.622], [-3.761, 14.238, 17.288], [-2.209, 12.106, 16.947], [-2.499, 9.54, 17.349], [-1.852, 17.432, 17.132], [-6.63, 13.679, 17.229], [-6.264, 11.134, 16.995], [-5.038, 8.806, 17.327], [-4.521, 16.752, 17.311], [-9.354, 12.925, 17.186], [-8.728, 10.488, 17.391], [-7.53, 8.294, 17.133], [-7.492, 5.714, 17.094], [-1.144, 14.862, 17.262], [-9.845, 7.487, 16.78], [-10.158, 5.006, 17.223], [-2.808, 15.875, 19.106], [-2.206, 13.434, 19.159], [-1.428, 11.048, 19.17], [-0.804, 8.575, 19.115], [-5.54, 15.212, 19.1], [-4.975, 12.712, 19.092], [-4.158, 10.37, 19.146], [-3.446, 7.891, 19.126], [-8.25, 14.571, 19.065], [-7.647, 12.112, 19.083], [-6.851, 9.667, 19.159], [-6.246, 7.196, 19.122], [-10.419, 11.374, 19.112], [-9.704, 8.918, 19.184], [-9.031, 6.502, 19.108], [-3.861, 14.346, 21.01], [-3.177, 11.904, 21.01], [-2.493, 9.462, 21.01], [-1.809, 17.485, 21.01], [-6.598, 13.648, 21.01], [-5.914, 11.206, 21.01], [-5.23, 8.764, 21.01], [-4.545, 16.787, 21.01], [-9.334, 12.95, 21.01], [-8.65, 10.508, 21.01], [-7.966, 8.067, 21.01], [-7.282, 5.625, 21.01], [-1.125, 15.043, 21.01], [-10.702, 7.369, 21.01], [-10.018, 4.927, 21.01], [-2.835, 15.915, 22.904], [-2.151, 13.473, 22.904], [-1.467, 11.032, 22.904], [-0.783, 8.59, 22.904], [-5.572, 15.218, 22.904], [-4.888, 12.776, 22.904], [-4.203, 10.334, 22.904], [-3.519, 7.892, 22.904], [-8.308, 14.52, 22.904], [-7.624, 12.078, 22.904], [-6.94, 9.636, 22.904], [-6.256, 7.195, 22.904], [-10.36, 11.38, 22.904], [-9.676, 8.939, 22.904], [-8.992, 6.497, 22.904]]}, "run_times": ["search of a film's placings with PET-MAD (156 atoms): 112 s on 16 vCPUs (AMD EPYC).", "r²SCAN+rVV10 relaxation of a slab, 5 runs (60 to 156 atoms): 82 to 729 s each on 16 vCPUs (AMD EPYC, Intel Xeon).", "r²SCAN+rVV10 levels of a slab (156 atoms): 124 s on 16 vCPUs (AMD EPYC)."]}